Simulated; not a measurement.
{"film": "amorphous In–Ga–Zn oxide (In:Ga:Zn = 5:1:6)", "defect": "none", "method": "Plane-wave PAW DFT in VASP 6.6.1, with the potentials In_d, Ga_d_GW, Zn, O and H, at 450 eV, in a periodic amorphous cell of about 72 metal atoms, made self-consistent at the one k-point (¼, ¼, ¼). Each run begins with a rough one in PBEsol, which in a charged cell gives a BRMIX warning, as it starts from neutral atoms. Every run is a single point at a structure that r²SCAN relaxed in our DFT code, in a cell that a learned potential had quenched. The O K edge is the absorption of X-rays by one O's 1s electron, in the dipole approximation, as the mean of three polarisations. The cell is made self-consistent, without spin, with a whole 1s electron or half of one taken from that O and from the cell, in the meta-GGA r²SCAN or LAK. With that density held, the empty levels are found at four special k-points. A line's energy is its level, plus the cost in total energy of the whole hole in the same functional, plus one constant for each method, which puts crystalline ZnO's highest peak at 537.6 eV, the median of seven published spectra, which span 1.1 eV. Lines are Gaussians, 1 eV wide at half height, and there are no vibrations or excitations of a second electron. Everything is for 528 to 548 eV. The edge is where the cross-section first reaches 0.25 Mb, the mean energy is weighted by it, and a peak is a maximum that stands out by 3% of the highest. An initial-state shift is the depth of r²SCAN's 1s level with no hole, less the mean in the perfect cell. The O were drawn at random. In, Ga and Zn count as bonded to O within 2.65, 2.35 and 2.5 Å, and to H within 2.45, 2.2 and 2.25, and H to O within 1.3.", "film's_making": "The film is modelled by 7 cubic, periodic and stoichiometric cells of 162 atoms, with no surface and no hydrogen of their own. A learned potential cooled each from a melt, at 10 K/ps from 1,900 to 700 K, at no pressure. 1 more of this film's cells was dropped for beginning to crystallise. r²SCAN relaxed the cells to zero pressure, though a cube keeps a shear stress of about 1 GPa, and aged them: it put a vacancy (neutral, and +2) or a proton at each O, or a hydride beside each metal atom, relaxed, undid that and relaxed again, and kept any form that was over 0.04 eV lower with no O–O or metal–metal bond. A wider search can still find lower ones. A sputtered or ALD film isn't made so, and its structure may differ.", "known_errors": "At three sites in r²SCAN with a whole hole, a 3×3×3 mesh in place of the four k-points changed the cross-section by 1% on average, and moved the edge and peaks by at most 0.1 eV, though a faint peak can come or go. No larger cell was tried, and no second code has repeated a spectrum.", "lab_check": "Six measured peaks of crystalline β-Ga₂O₃, In₂O₃ and Mg(OH)₂ were compared with our nearest ones. On the scale that we had fixed beforehand, from the highest peaks of ZnO and MgO, r²SCAN's with a whole hole were 1.0 eV off on average, or 30% of the peaks' spacing, which misses our bar of 15%. That matched different peaks of MgO, so after seeing the spectra we set the scale here on ZnO alone. On it the miss is 0.5 eV (15%) with a whole hole in either functional, which is no fresh test. Half a hole does as well on the oxides, but gives no separate first peak in the hydroxide. The heights weren't checked, and we found no measured spectrum of a film like these or of a defect.", "series": "O K edges: perfect cells of amorphous In–Ga–Zn oxide (In:Ga:Zn = 5:1:6)", "cell": {"name": "cell 5", "atoms": "In30 Ga6 Zn36 O90", "side_Å": 12.78, "film's_density_g/cm³": 6.14}, "atoms": [{"O": "atom 129", "neighbours_(and_how_many_O_each_metal_has)": "Zn at 2.03 Å (5 O), In at 2.15 Å (5 O), In at 2.16 Å (6 O), In at 2.21 Å (5 O)", "initial-state_shift_in_r²SCAN_eV": 0.19, "cross-section_in_Mb_at_every_0.5_eV_from_528_eV": {"r²SCAN, whole hole": "0.00 0.00 0.00 0.00 0.01 0.03 0.12 0.32 0.56 0.74 0.86 0.88 0.71 0.56 0.55 0.60 0.63 0.71 0.82 0.83 0.73 0.62 0.59 0.65 0.68 0.64 0.63 0.62 0.52 0.41 0.34 0.31 0.34 0.37 0.33 0.29 0.29 0.31 0.32 0.31 0.33"}, "peaks_in_eV_(and_Mb)": {"r²SCAN, whole hole": "533.3 (0.90), 537.3 (0.84), 539.9 (0.69), 544.5 (0.37)", "r²SCAN, half a hole": "533.2 (0.97), 537.1 (0.95), 539.6 (0.81), 541.1 (0.89)", "LAK, whole hole": "533.3 (0.85), 537.2 (0.81), 539.9 (0.65), 544.5 (0.36)"}, "edge_eV": {"r²SCAN, whole hole": 531.35, "r²SCAN, half a hole": 531.09, "LAK, whole hole": 531.29}, "mean_energy_eV": {"r²SCAN, whole hole": 538.4, "r²SCAN, half a hole": 538.53, "LAK, whole hole": 538.4}}, {"O": "atom 118", "neighbours_(and_how_many_O_each_metal_has)": "Zn at 1.98 Å (4 O), In at 2.03 Å (6 O), In at 2.06 Å (5 O)", "initial-state_shift_in_r²SCAN_eV": -0.6, "cross-section_in_Mb_at_every_0.5_eV_from_528_eV": {"r²SCAN, whole hole": "0.00 0.00 0.00 0.02 0.07 0.16 0.30 0.42 0.46 0.51 0.55 0.57 0.52 0.47 0.48 0.57 0.78 1.05 1.01 0.82 0.81 0.88 0.79 0.64 0.52 0.44 0.39 0.35 0.33 0.35 0.36 0.36 0.37 0.38 0.38 0.38 0.36 0.37 0.41 0.44 0.42"}, "peaks_in_eV_(and_Mb)": {"r²SCAN, whole hole": "533.4 (0.57), 536.7 (1.08), 538.5 (0.88)", "r²SCAN, half a hole": "533.2 (0.63), 536.8 (1.10), 538.6 (1.07), 547.2 (0.49)", "LAK, whole hole": "533.4 (0.54), 536.5 (1.05), 538.5 (0.84), 547.5 (0.45)"}, "edge_eV": {"r²SCAN, whole hole": 530.82, "r²SCAN, half a hole": 530.55, "LAK, whole hole": 530.74}, "mean_energy_eV": {"r²SCAN, whole hole": 538.6, "r²SCAN, half a hole": 538.73, "LAK, whole hole": 538.58}}, {"O": "atom 134", "neighbours_(and_how_many_O_each_metal_has)": "Ga at 1.90 Å (4 O), Zn at 2.01 Å (4 O), In at 2.08 Å (5 O), Zn at 2.18 Å (5 O)", "initial-state_shift_in_r²SCAN_eV": 0.49, "cross-section_in_Mb_at_every_0.5_eV_from_528_eV": {"r²SCAN, whole hole": "0.00 0.00 0.00 0.00 0.00 0.01 0.03 0.09 0.23 0.40 0.57 0.73 0.90 1.03 1.14 1.14 0.96 0.76 0.68 0.66 0.65 0.59 0.53 0.53 0.59 0.60 0.55 0.52 0.50 0.46 0.41 0.40 0.40 0.37 0.33 0.29 0.27 0.25 0.27 0.30 0.31"}, "peaks_in_eV_(and_Mb)": {"r²SCAN, whole hole": "535.2 (1.16), 540.3 (0.61)", "r²SCAN, half a hole": "535.5 (1.23), 539.9 (0.75)", "LAK, whole hole": "535.0 (1.12), 540.3 (0.58)"}, "edge_eV": {"r²SCAN, whole hole": 532.07, "r²SCAN, half a hole": 532.0, "LAK, whole hole": 532.01}, "mean_energy_eV": {"r²SCAN, whole hole": 538.46, "r²SCAN, half a hole": 538.7, "LAK, whole hole": 538.41}}, {"O": "atom 96", "neighbours_(and_how_many_O_each_metal_has)": "In at 2.09 Å (5 O), Zn at 2.15 Å (4 O), Zn at 2.16 Å (5 O), In at 2.26 Å (6 O)", "initial-state_shift_in_r²SCAN_eV": 0.27, "cross-section_in_Mb_at_every_0.5_eV_from_528_eV": {"r²SCAN, whole hole": "0.00 0.00 0.00 0.01 0.06 0.17 0.29 0.46 0.65 0.80 0.93 1.02 0.94 0.72 0.59 0.53 0.44 0.39 0.46 0.61 0.70 0.66 0.59 0.62 0.66 0.62 0.61 0.56 0.43 0.37 0.36 0.38 0.42 0.39 0.34 0.31 0.31 0.32 0.30 0.30 0.32"}, "peaks_in_eV_(and_Mb)": {"r²SCAN, whole hole": "533.5 (1.02), 538.1 (0.70), 540.0 (0.66), 544.0 (0.42)", "r²SCAN, half a hole": "533.7 (1.27), 537.9 (0.79), 539.7 (0.83), 543.5 (0.53)", "LAK, whole hole": "533.4 (0.98), 538.0 (0.68), 540.0 (0.63), 544.0 (0.42)"}, "edge_eV": {"r²SCAN, whole hole": 530.86, "r²SCAN, half a hole": 530.61, "LAK, whole hole": 530.79}, "mean_energy_eV": {"r²SCAN, whole hole": 538.12, "r²SCAN, half a hole": 538.16, "LAK, whole hole": 538.09}}, {"O": "atom 89", "neighbours_(and_how_many_O_each_metal_has)": "Zn at 2.03 Å (5 O), In at 2.06 Å (5 O), In at 2.14 Å (5 O), In at 2.34 Å (6 O)", "initial-state_shift_in_r²SCAN_eV": 0.05, "cross-section_in_Mb_at_every_0.5_eV_from_528_eV": {"r²SCAN, whole hole": "0.00 0.00 0.00 0.00 0.00 0.02 0.07 0.18 0.37 0.59 0.77 0.87 1.00 1.04 0.87 0.67 0.61 0.66 0.69 0.68 0.73 0.79 0.77 0.71 0.59 0.47 0.42 0.39 0.40 0.40 0.36 0.32 0.29 0.27 0.27 0.27 0.29 0.33 0.36 0.35 0.33"}, "peaks_in_eV_(and_Mb)": {"r²SCAN, whole hole": "534.3 (1.06), 538.6 (0.79), 547.1 (0.36)", "r²SCAN, half a hole": "534.2 (1.14), 538.9 (1.00)", "LAK, whole hole": "534.3 (1.00), 538.7 (0.74), 547.0 (0.36)"}, "edge_eV": {"r²SCAN, whole hole": 531.72, "r²SCAN, half a hole": 531.66, "LAK, whole hole": 531.65}, "mean_energy_eV": {"r²SCAN, whole hole": 538.26, "r²SCAN, half a hole": 538.43, "LAK, whole hole": 538.24}}, {"O": "atom 106", "neighbours_(and_how_many_O_each_metal_has)": "Zn at 1.91 Å (4 O), Zn at 1.97 Å (5 O), Zn at 2.05 Å (5 O), In at 2.06 Å (5 O)", "initial-state_shift_in_r²SCAN_eV": 0.05, "cross-section_in_Mb_at_every_0.5_eV_from_528_eV": {"r²SCAN, whole hole": "0.00 0.00 0.00 0.00 0.00 0.02 0.07 0.16 0.27 0.38 0.46 0.51 0.61 0.76 0.89 0.90 0.86 0.85 0.98 1.04 0.95 0.87 0.73 0.61 0.56 0.55 0.55 0.51 0.44 0.38 0.35 0.34 0.33 0.31 0.31 0.33 0.33 0.33 0.34 0.34 0.36"}, "peaks_in_eV_(and_Mb)": {"r²SCAN, whole hole": "535.2 (0.91), 537.4 (1.05)", "r²SCAN, half a hole": "537.8 (1.24)", "LAK, whole hole": "535.3 (0.90), 537.3 (1.01)"}, "edge_eV": {"r²SCAN, whole hole": 531.9, "r²SCAN, half a hole": 531.66, "LAK, whole hole": 531.87}, "mean_energy_eV": {"r²SCAN, whole hole": 538.69, "r²SCAN, half a hole": 538.94, "LAK, whole hole": 538.66}}, {"O": "atom 91", "neighbours_(and_how_many_O_each_metal_has)": "Zn at 1.96 Å (4 O), Zn at 2.00 Å (4 O), In at 2.14 Å (5 O), In at 2.35 Å (6 O)", "initial-state_shift_in_r²SCAN_eV": 0.04, "cross-section_in_Mb_at_every_0.5_eV_from_528_eV": {"r²SCAN, whole hole": "0.00 0.00 0.00 0.00 0.01 0.03 0.08 0.17 0.30 0.46 0.64 0.75 0.86 0.96 0.95 0.88 0.84 0.87 0.94 0.97 0.93 0.83 0.70 0.59 0.50 0.43 0.40 0.37 0.35 0.30 0.27 0.28 0.26 0.24 0.24 0.26 0.27 0.30 0.33 0.34 0.34"}, "peaks_in_eV_(and_Mb)": {"r²SCAN, whole hole": "534.7 (0.97), 537.5 (0.97)", "r²SCAN, half a hole": "537.8 (1.23)", "LAK, whole hole": "534.6 (0.96), 537.4 (0.93)"}, "edge_eV": {"r²SCAN, whole hole": 531.82, "r²SCAN, half a hole": 531.62, "LAK, whole hole": 531.8}, "mean_energy_eV": {"r²SCAN, whole hole": 538.14, "r²SCAN, half a hole": 538.39, "LAK, whole hole": 538.1}}, {"O": "atom 99", "neighbours_(and_how_many_O_each_metal_has)": "Zn at 2.00 Å (5 O), In at 2.11 Å (6 O), In at 2.15 Å (5 O), In at 2.28 Å (6 O)", "initial-state_shift_in_r²SCAN_eV": -0.38, "cross-section_in_Mb_at_every_0.5_eV_from_528_eV": {"r²SCAN, whole hole": "0.00 0.00 0.00 0.00 0.01 0.03 0.08 0.18 0.32 0.52 0.81 1.11 1.09 0.83 0.67 0.59 0.53 0.48 0.48 0.55 0.68 0.74 0.75 0.71 0.63 0.61 0.64 0.61 0.54 0.47 0.44 0.42 0.43 0.44 0.40 0.35 0.33 0.31 0.30 0.32 0.35"}, "peaks_in_eV_(and_Mb)": {"r²SCAN, whole hole": "533.7 (1.15), 538.9 (0.75)", "r²SCAN, half a hole": "533.7 (1.14), 539.0 (0.84), 540.6 (0.84)", "LAK, whole hole": "533.7 (1.12), 538.6 (0.70), 544.3 (0.44)"}, "edge_eV": {"r²SCAN, whole hole": 531.78, "r²SCAN, half a hole": 531.56, "LAK, whole hole": 531.78}, "mean_energy_eV": {"r²SCAN, whole hole": 538.67, "r²SCAN, half a hole": 538.82, "LAK, whole hole": 538.68}}], "mean_spectrum_of_those_atoms": {"cross-section_in_Mb_at_every_0.5_eV_from_528_eV": {"r²SCAN, whole hole": "0.00 0.00 0.00 0.00 0.02 0.06 0.13 0.25 0.40 0.55 0.70 0.81 0.83 0.80 0.77 0.73 0.71 0.72 0.76 0.77 0.77 0.75 0.68 0.63 0.59 0.55 0.52 0.49 0.44 0.39 0.36 0.35 0.35 0.35 0.32 0.31 0.31 0.32 0.33 0.34 0.34", "r²SCAN, half a hole": "0.00 0.00 0.00 0.01 0.04 0.10 0.19 0.30 0.43 0.57 0.72 0.84 0.85 0.82 0.80 0.78 0.77 0.82 0.88 0.93 0.94 0.90 0.86 0.81 0.75 0.72 0.69 0.63 0.55 0.49 0.46 0.45 0.44 0.41 0.38 0.36 0.36 0.36 0.37 0.38 0.38", "LAK, whole hole": "0.00 0.00 0.00 0.01 0.03 0.07 0.15 0.26 0.40 0.54 0.69 0.79 0.81 0.79 0.76 0.72 0.69 0.70 0.73 0.74 0.74 0.71 0.65 0.60 0.57 0.52 0.50 0.48 0.43 0.38 0.35 0.34 0.35 0.34 0.32 0.31 0.30 0.31 0.33 0.34 0.34"}, "peaks_in_eV_(and_Mb)": {"r²SCAN, whole hole": "533.9 (0.83), 537.9 (0.77)", "r²SCAN, half a hole": "533.8 (0.86), 537.9 (0.94)", "LAK, whole hole": "533.9 (0.82), 537.5 (0.74)"}, "edge_eV": {"r²SCAN, whole hole": 531.51, "r²SCAN, half a hole": 531.29, "LAK, whole hole": 531.47}, "mean_energy_eV": {"r²SCAN, whole hole": 538.42, "r²SCAN, half a hole": 538.59, "LAK, whole hole": 538.4}}, "run_times": ["r²SCAN ground state, with core levels and field gradients, in VASP (162 atoms): 504 s on 16 vCPUs (Intel Xeon).", "r²SCAN single point with a core hole, and its absorption at that density, in VASP, 8 runs (162 atoms): 1,650 to 2,892 s each on 16 vCPUs (AMD EPYC, Intel Xeon).", "r²SCAN single point with half a core hole, and its absorption at that density, in VASP, 8 runs (162 atoms): 1,544 to 2,649 s each on 16 vCPUs (AMD EPYC, Intel Xeon).", "LAK single point with a core hole, and its absorption at that density, in VASP, 8 runs (162 atoms): 1,665 to 5,558 s each on 16 vCPUs (AMD EPYC, Intel Xeon).", "LAK ground state, with core levels and field gradients, in VASP (162 atoms): 728 s on 16 vCPUs (AMD EPYC)."]}